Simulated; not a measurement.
{"fragment": "CH3CHOH", "formula": "C2H5O", "covered_by": "CH2CHCH2*, 3 in the cell, or 2.9 a nm²", "face": "Ru(0001)", "about": "Part of a network of reactions for the thermal atomic layer deposition of Ru on itself. The slab was cut from the crystal at rev-vdW-DF2's lattice (a = 2.711, c = 4.276 Å), and is 6.4 Å thick, with its lowest 50% of atoms held. In rev-vdW-DF2's tests of this slab with Cl, CO and an adatom, a finer k-mesh than the energies' moved an energy of adsorption by up to 0.01 eV (0.5%), a wider cell (where the site was the same) by 0.01 eV (0.6%), and more held layers by 0.07 eV (3.3%), where the percentages are of those energies' mean size.", "method": "Plane-wave PAW DFT in our DFT code. rev-vdW-DF2 made the structures and vibrations, from starts that learned potentials proposed, and r²SCAN+rVV10, optB88-vdW and RPBE are single points on those structures. optB88-vdW is close kin to rev-vdW-DF2, so their agreement shows little. RPBE has no dispersion, so it binds large fragments too weakly, to the slab and to each other. A star marks what is adsorbed. Energies are electronic, with no zero-point energy unless they say so. PET-MAD ran with D3 dispersion. The slab is Ru64, with its lowest 32 atoms held, in a cell of 1.02 nm² by 22.5 Å, with a dipole correction. Its k-mesh is 2×2 shifted for structures and 3×3 shifted for energies, which are extrapolated from a Gaussian smearing of 0.2 eV. Each energy had a search for lower electronic states. rev-vdW-DF2's also tested for a magnet, and the other methods have spin only where it found one. In a bond or a structure the slab's atoms are marked (s) and the layer's (l), and z is from the slab's highest atom under the layer alone. Atoms count as bonded within 1.22 times the sum of their covalent radii plus 0.1 Å, and hollows of different stacking aren't told apart. Wavenumbers are with the slab held still, so by the reduced mass the stretch of a bond to one of its atoms is too low, by up to about half where that atom is much the lighter. The layer is held still too, so the stretch of a heavy atom's bond to one of its light atoms can be several times too low. The layer's copies are spectators, and whatever the equation names is added to them. Every structure has that same count, which stay whole on the slab but are arranged anew, and its energy is taken against the layer alone, as its own search arranged it, which needn't be the lowest way. What is added can squeeze the spectators into the rest of a small cell, which can cost more than on a wide face at this coverage. Only a metal atom that is added, bare or in a complex, may bond to spectators, and not if one of its ligands is their like. Any other bond to one counts as another species, and so as another step. Whether such a layer would form, or last at a process's temperature, isn't tested here.", "the_layer_alone_in_rev-vdW-DF2": {"copies_by_their_bonds": {"C to 1 Ru (×3)": 2, "C to 1 Ru; C to 2 Ru (×2)": 1}}, "known_errors": ["Against 9 binding energies of H, O and small molecules on Ru, Rh and Ir, derived from measurements, the mean absolute error was 0.33 eV (29% of the mean size) in rev-vdW-DF2, 0.49 (43%) in r²SCAN+rVV10, 0.33 (29%) in optB88-vdW and 0.29 (25%) in RPBE. In rev-vdW-DF2, all of them were too strong. RPBE's error is mostly that of NH₃ and two alkanes, which it binds too weakly or not at all. In rev-vdW-DF2, 7 differences between them of over 0.2 eV (0.61 on average) were 25% off, and 100% had the right sign. So rev-vdW-DF2 missed our pass mark (0.2 eV and 25%, with differences under 50% off and 85% right in sign). Trends between faces are barely tested. No measured case had a halogen, a precursor or a large ligand, or was on Mo or a compound.", "That check is of clean faces. Among spectators only two values were checked, water's binding among O on Ru and CO's barrier to burning among O on Rh (with 0.44 of a layer, against the measured 0.5), and the mean absolute error was 0.18 eV (20% of the mean size) in rev-vdW-DF2, 0.33 (37%) in r²SCAN+rVV10, 0.18 (21%) in optB88-vdW and 0.27 (30%) in RPBE. These are too few for a pass.", "A lower arrangement may exist. A fragment that is no step's reactant has seldom had such a start.", "Of 161 random states and tops on covered faces, a search twice as long from another seed found one lower by over 0.1 eV for 29 (18%), by 1.12 eV at most, and only a higher one for 25. It found one for 1 of the 2 that had none.", "In 14 random cases with no spin in the narrower cells, VASP's r²SCAN+rVV10 gave the saddles' heights over their two ends within 0.008 eV of this program's on average (1.0% of their mean size), and 0.04 eV at worst."], "search": "The learned potential PET-MAD relaxed 72 starts, and then 32 changes to the lowest. Some were set aside, as it bonded to a spectator (11 starts); a spectator broke up (3 starts); it broke up (1 start). Another learned potential relaxed the lowest again. DFT relaxed 5 of the proposed structures.", "reaction": "2 CH4(g) + H2O(g) → CH3CHOH* + 2.5 H2(g)", "its_energy_eV": {"covered": {"rev-vdW-DF2": 1.43, "r²SCAN+rVV10": 1.45, "optB88-vdW": 1.42, "RPBE": 2.97, "range": "1.55 eV, 85% of their mean size (0.03 eV without RPBE)", "signs": "agree"}, "clean": {"rev-vdW-DF2": 1.23, "r²SCAN+rVV10": 1.24, "optB88-vdW": 1.26, "RPBE": 2.47}}, "rise_from_the_clean_face_eV": {"rev-vdW-DF2": 0.2, "r²SCAN+rVV10": 0.21, "optB88-vdW": 0.17, "RPBE": 0.5, "range": "0.33 eV, 122% of their mean size (0.04 eV without RPBE)", "signs": "agree"}, "in_rev-vdW-DF2": {"bonded": "C to 2 Ru; H to 1 Ru; O to 1 Ru", "bonded_on_the_clean_face": "C to 2 Ru; H to 1 Ru; O to 1 Ru", "bonds_to_the_slab_Å": {"C5–Ru(s)": [2.15, 2.47], "H6–Ru(s)": [1.95], "O7–Ru(s)": [2.29]}, "own_bonds_Å": {"C1–H2": 1.1, "C1–H3": 1.1, "C1–H4": 1.1, "C1–C5": 1.52, "C5–H6": 1.16, "C5–O7": 1.49, "O7–H8": 0.99}, "bader_charge_e": -0.32, "bader_charges_e": {"C1": 0.03, "H2": 0.01, "H3": -0.0, "H4": 0.0, "C5": 0.16, "H6": -0.03, "O7": -1.01, "H8": 0.53}, "work_function_eV": {"the_layer_alone": 3.92, "with_it": 3.78}, "wavenumbers_cm-1": "106 140 163 220 248 285 390 458 545 736 949 979 1029 1100 1220 1330 1375 1415 1430 2315 2902 2979 3004 3385", "to_the_nearest_spectators_Å": ["H3–H(l) 2.25", "O7–H(l) 2.39", "H6–H(l) 2.45"], "structure_Å": "C1 0.00 0.00 3.06; H2 -0.11 1.08 2.91; H3 1.07 -0.20 3.25; H4 -0.57 -0.29 3.97; C5 -0.50 -0.75 1.84; H6 -1.63 -0.54 1.84; O7 -0.52 -2.21 2.14; H8 0.43 -2.48 2.19; Ru(s) 0.58 -0.42 0.01; Ru(s) -2.03 -0.41 -0.06; Ru(s) -0.66 -2.78 -0.08; H(l) 2.71 1.06 2.37; H(l) -1.05 -4.50 2.52; H(l) -2.55 1.58 2.63"}, "run_times": ["a search for a fragment's layers with the learned potential PET-MAD (136 atoms): 3,846 s on 16 vCPUs (AMD EPYC).", "anneals by molecular dynamics, and relaxations with a learned potential, and not DFT (88 atoms): 125 s on one shared H100.", "relaxations with a learned potential, and not DFT, 2 runs (88 to 96 atoms): 1 to 2 s each on one shared H100.", "rev-vdW-DF2 relaxation of a slab in our DFT code, 9 runs (88 to 96 atoms): 64 to 202 s each on 16 vCPUs (AMD EPYC, Intel Xeon).", "rev-vdW-DF2 single point on a slab in our DFT code, with a search for lower electronic states, 4 runs (88 to 96 atoms): 33 to 490 s each on 16 vCPUs (AMD EPYC, Intel Xeon).", "a search for a fragment's poses with the learned potential PET-MAD (72 atoms): 508 s on 16 vCPUs (AMD EPYC).", "a search for a fragment's poses among spectators with the learned potential PET-MAD (96 atoms): 734 s on 16 vCPUs (Intel Xeon).", "r²SCAN+rVV10 single point on a slab in our DFT code, with a search for lower electronic states, 2 runs (88 to 96 atoms): 179 to 200 s each on 16 vCPUs (Intel Xeon).", "optB88-vdW single point on a slab in our DFT code, with a search for lower electronic states, 2 runs (88 to 96 atoms): 45 to 106 s each on 16 vCPUs (AMD EPYC, Intel Xeon).", "RPBE single point on a slab in our DFT code, with a search for lower electronic states, 2 runs (88 to 96 atoms): 37 to 78 s each on 16 vCPUs (AMD EPYC, Intel Xeon).", "rev-vdW-DF2 force constants of an adsorbate by finite differences in our DFT code, 2 runs (96 atoms): 280 to 315 s each on 16 vCPUs (AMD EPYC)."]}